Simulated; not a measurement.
{"formula": "BiCuO3", "space_group": "Pnma", "property": "thermal expansion", "method": {"name": "the quasi-harmonic approximation to first order (Grüneisen's relation), by finite displacements in r²SCAN", "program": "The DFT code for the forces and stresses, with our own scripts for the phonons and their sums", "known_error": "In our test of r²SCAN on 31 insulators without moments, mostly simple and all bonded in three dimensions, the mean coefficient near 300 K was typically 9% from the measured one, and nine in ten were within 20%, while the seven whose axes were compared, all uniaxial, were typically 1 × 10⁻⁶/K off along an axis and 4 at worst, which a crystal that expands more may exceed."}, "notes": ["The phonons are frozen waves at 4 special wavevectors, in supercells of up to 40 atoms, with the crystal pulled and pushed by up to 0.8%.", "The modes and the stiffness are kept as at 0 K, so above 300 K a real crystal's coefficient usually rises further than these do.", "The full quasi-harmonic approximation, which lets the crystal soften as it swells and here, as a simplification, takes each frequency as a straight line in the strain, tends to overshoot in insulators.", "The listed modes are at the volume of 0 K, and their Grüneisen parameters are for pressure from all sides. A single mode's is less sure than a group's, above all at a low frequency.", "Left out are defects, melting and other changes of phase, and any anharmonicity beyond the modes' shift with strain.", "A mean coefficient is over the directions, and at one temperature unless a range is named. The bulk moduli are Reuss's bound. Those at 0 and 300 K are the static lattice's at those temperatures' volumes, so they have only the softening that comes from swelling. The modes are grouped by frequency, and their Grüneisen parameters are weighted by heat capacity. Those, the thermal pressures and any compliances are at the volume of 0 K with zero-point motion, and the mean coefficient is the thermal pressure over three times the modulus there.", "Wavevectors q are in the reciprocal axes of the conventional cell.", "The vibrations are calculated without spin–orbit coupling, which can shift them with such heavy atoms.", "The remaining notes are on the crystal's structure and ground state.", "r²SCAN binds monovalent Cu in oxides too weakly against divalent Cu and the metal, by about 0.1 eV for each Cu atom in our test against measurement. So it makes Cu₂O unstable against CuO and Cu, though the real one is stable.", "r²SCAN puts Cu's and Ag's filled d levels too high, so such a compound's gap is typically 0.8 to 1.5 eV too narrow, and can close."], "caution": "Some of these results are doubtful; see the notes after them.", "values": {"mean_linear_expansion_at_300_K_1e-6_per_K": 6.4, "expansion_by_axis_at_300_K_1e-6_per_K": {"a": 13.9, "b": 8.4, "c": -3.0}, "thermal_pressure_by_axis_at_300_K_MPa_per_K": {"a": 1.1, "b": 1.2, "c": 0.53}, "compliances_at_0_K_per_TPa": {"S11": 22.1, "S22": 12.5, "S33": 29.3, "S12": -3.52, "S13": -11.3, "S23": -5.12}, "mean_linear_expansion_by_temperature_1e-6_per_K": {"100 K": 3.0, "200 K": 5.1, "300 K": 6.4, "400 K": 7.2, "500 K": 7.6, "700 K": 8.1, "1000 K": 8.3, "1300 K": null}, "mean_linear_expansion_from_300_to_1000_K_1e-6_per_K": 7.8, "fully_quasi_harmonic_expansion_at_300_K_1e-6_per_K": 6.6, "mean_gruneisen_parameter_at_300_K": 0.36, "mean_frequency_by_third_of_the_modes_cm-1": {"lowest": 109, "middle": 307, "highest": 586}, "gruneisen_parameter_by_third_of_the_modes": {"lowest": 0.4, "middle": 0.3, "highest": 0.5}, "part_of_mean_expansion_by_third_of_the_modes_1e-6_per_K": {"lowest": 2.9, "middle": 1.6, "highest": 1.9}, "thermal_pressure_at_300_K_MPa_per_K": 0.8, "zero_point_swelling_percent_of_volume": 0.67, "volume_at_300_K_Å3_per_atom": 14.57, "density_at_300_K_g_per_cm3": 7.3, "static_bulk_modulus_GPa": 43, "bulk_modulus_at_0_K_GPa": 42, "bulk_modulus_at_300_K_GPa": 41, "heat_capacity_at_constant_pressure_at_300_K_J_per_K_mol_atoms": 19.5, "specific_heat_at_300_K_J_per_g_K": 0.304, "calculated_wavevectors": [{"at": "q = (1/2, 0, 0)", "percent_of_zone": 25.0, "modes_as_cm-1_and_gruneisen_parameter": [[35, 0.7], [35, 0.7], [50, 0.9], [50, 0.9], [58, 0.3], [58, 0.3], [74, -0.1], [74, -0.1], [100, 0.1], [100, 0.1], [113, 0.1], [113, 0.1], [128, 0.4], [128, 0.4], [131, 0.3], [131, 0.3], [150, 1.0], [150, 1.0], [174, 0.65], [174, 0.65], [197, 0.14], [197, 0.14], [215, 0.31], [215, 0.31], [225, -0.14], [225, -0.14], [240, 0.09], [240, 0.09], [242, 0.49], [242, 0.49], [298, 0.14], [298, 0.14], [344, -0.03], [344, -0.03], [420, 0.74], [420, 0.74], [424, 0.51], [424, 0.51], [474, 0.1], [474, 0.1], [506, 0.37], [506, 0.37], [527, 0.56], [527, 0.56], [542, 0.46], [542, 0.46], [552, 0.42], [552, 0.42], [585, 0.44], [585, 0.44], [598, 0.45], [598, 0.45], [620, 0.51], [620, 0.51], [621, 0.47], [621, 0.47], [654, 0.57], [654, 0.57], [685, 0.52], [685, 0.52]]}, {"at": "q = (1/2, 1/2, 0)", "percent_of_zone": 25.0, "modes_as_cm-1_and_gruneisen_parameter": [[59, -0.7], [59, -0.7], [59, -0.7], [59, -0.7], [80, 0.7], [80, 0.7], [80, 0.7], [80, 0.7], [117, 0.5], [117, 0.5], [117, 0.5], [117, 0.5], [139, 0.6], [139, 0.6], [139, 0.6], [139, 0.6], [172, -0.04], [172, -0.04], [172, -0.04], [172, -0.04], [181, 0.67], [181, 0.67], [181, 0.67], [181, 0.67], [227, 0.09], [227, 0.09], [227, 0.09], [227, 0.09], [254, -0.03], [254, -0.03], [254, -0.03], [254, -0.03], [397, 0.25], [397, 0.25], [397, 0.25], [397, 0.25], [477, 0.54], [477, 0.54], [477, 0.54], [477, 0.54], [518, 0.39], [518, 0.39], [518, 0.39], [518, 0.39], [535, 0.42], [535, 0.42], [535, 0.42], [535, 0.42], [584, 0.53], [584, 0.53], [584, 0.53], [584, 0.53], [623, 0.47], [623, 0.47], [623, 0.47], [623, 0.47], [666, 0.54], [666, 0.54], [666, 0.54], [666, 0.54]]}, {"at": "q = (1/2, 0, 1/2)", "percent_of_zone": 25.0, "modes_as_cm-1_and_gruneisen_parameter": [[44, 0.5], [44, 0.5], [64, 1.3], [64, 1.3], [79, 1.0], [79, 1.0], [88, 0.1], [88, 0.1], [93, 0.3], [93, 0.3], [105, 0.3], [105, 0.3], [124, 0.0], [124, 0.0], [136, 0.4], [136, 0.4], [147, 0.5], [147, 0.5], [175, 0.51], [175, 0.51], [195, 0.55], [195, 0.55], [214, -0.26], [214, -0.26], [225, -0.08], [225, -0.08], [228, 0.06], [228, 0.06], [245, 0.44], [245, 0.44], [312, 0.14], [312, 0.14], [350, -0.05], [350, -0.05], [429, 0.48], [429, 0.48], [450, 0.73], [450, 0.73], [476, 0.04], [476, 0.04], [507, 0.52], [507, 0.52], [527, 0.54], [527, 0.54], [535, 0.32], [535, 0.32], [536, 0.49], [536, 0.49], [562, 0.39], [562, 0.39], [609, 0.43], [609, 0.43], [613, 0.51], [613, 0.51], [632, 0.58], [632, 0.58], [650, 0.58], [650, 0.58], [674, 0.51], [674, 0.51]]}, {"at": "q = (1/2, 1/2, 1/2)", "percent_of_zone": 25.0, "modes_as_cm-1_and_gruneisen_parameter": [[58, 0.5], [58, 0.5], [58, 0.5], [58, 0.5], [87, 0.4], [87, 0.4], [87, 0.4], [87, 0.4], [114, 0.8], [114, 0.8], [114, 0.8], [114, 0.8], [144, 0.4], [144, 0.4], [144, 0.4], [144, 0.4], [170, 0.08], [170, 0.08], [170, 0.08], [170, 0.08], [181, 0.69], [181, 0.69], [181, 0.69], [181, 0.69], [224, -0.01], [224, -0.01], [224, -0.01], [224, -0.01], [252, -0.01], [252, -0.01], [252, -0.01], [252, -0.01], [386, 0.37], [386, 0.37], [386, 0.37], [386, 0.37], [471, 0.54], [471, 0.54], [471, 0.54], [471, 0.54], [501, 0.28], [501, 0.28], [501, 0.28], [501, 0.28], [562, 0.42], [562, 0.42], [562, 0.42], [562, 0.42], [577, 0.51], [577, 0.51], [577, 0.51], [577, 0.51], [629, 0.5], [629, 0.5], [629, 0.5], [629, 0.5], [664, 0.54], [664, 0.54], [664, 0.54], [664, 0.54]]}]}, "structure": {"cell": {"a": 8.892, "b": 6.124, "c": 5.299}, "sites": [["Bi", "4c", 0.1832, 0.25, 0.5123], ["Cu", "4a", 0, 0, 0], ["O", "4c", 0.4266, 0.25, 0.6507], ["O", "8d", 0.1701, 0.4963, 0.8163]], "relaxed_in": "r²SCAN", "starting_structure": "a calculated one from the Alexandria database"}, "ground_state": {"method": "r²SCAN", "program": "dft", "energy_above_hull_meV_per_atom": 28, "magnetic_order": "none"}, "notes_on_the_results": {"notes": ["As a check, a set that samples the zone more coarsely (2 special wavevectors, in supercells of up to 40 atoms) gives a mean coefficient of 6.9 × 10⁻⁶/K and a mean Grüneisen parameter of 0.39, both at 300 K. Along an axis the two sets' coefficients differ by up to 0.8 × 10⁻⁶/K. Both sets were chosen by the learned potentials PET-OMAD and PET-MAD, which give 26.4 and 3.2 × 10⁻⁶/K for the mean coefficient at 300 K, on structures that the potentials relaxed and DFT didn't.", "By 1300 K its length along an axis has changed by over 1.7%, beyond which this first-order theory isn't trusted. At face value, and if the crystal stays solid, its mean coefficient is 8.4 × 10⁻⁶/K at 1300 K, which isn't counted as a result.", "In the coarser set of wavevectors, the Grüneisen parameters of the groups of modes differ by up to 0.07, and their mean frequencies by up to 1%.", "Modes with a negative Grüneisen parameter cancel 6% of what the rest adds to the mean coefficient. In the coarser set that share is 2%.", "In DFT the crystal has no imaginary mode at the wavevectors that were calculated for these numbers, near the volume that zero-point motion gives it. It is stable throughout the zone in the learned potentials PET-OMAD, PET-MAD and PET-OMat, on structures that the potentials relaxed and DFT didn't.", "A separate calculation of its harmonic spectrum, by frozen waves, found no imaginary mode at its own wavevectors.", "The remaining notes are on the crystal's structure and ground state.", "The crystal's relaxation moved far from the starting structure."]}, "run_times": {"this_property": ["The learned potential PET-OMAD, relaxation, and quasi-harmonic phonons in supercells (20-atom unit cell): 3.5 min on 4 vCPUs (Intel Xeon).", "The learned potential PET-MAD, relaxation, and quasi-harmonic phonons in supercells (20-atom unit cell): 5.3 min on 4 vCPUs (Intel Xeon).", "The learned potential PET-OMat, relaxation, and quasi-harmonic phonons in supercells (20-atom unit cell): 3.4 min on 4 vCPUs (Intel Xeon).", "r²SCAN single point, 240 runs: from 6 s (20 atoms, 180 k-points) to 6.0 min (40 atoms, 96 k-points) on 16 vCPUs, summing to 9.1 h.", "Together these used 147 vCPU-hours."]}}